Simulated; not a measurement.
{"material": "amorphous Y₄₃Zr₄₃Hf₁₄ oxide", "nominal_atomic_percent": {"Hf": 5.03, "O": 64.09, "Y": 15.44, "Zr": 15.44}, "how_its_cells_were_made": "The learned potential PET-MAD-S 1.6 cooled 6 melts of about 103 atoms (starting temperature 3700 to 4500 K) at 81 to 300 K/ps, with its pressure corrected to DFT's, to 45% of their starting temperature, and then to 300 K in a few ps. VASP, in r²SCAN+rVV10 without spin, then relaxed each glass's atoms and volume at 0 K. Springs kept the hot anions from pairing. So fast a quench leaves more disorder than a real glass has, and the composition may really crystallise or unmix.", "cells": 6, "density": {"method": "The volume that VASP's r²SCAN+rVV10 gave after the learned potential's quench.", "known_error": "It was 4% from the measured density (root mean square) in 45 oxide glasses and dense films.", "g_per_cm3": 5.98}, "thermal_conductivity": {"method": "Calculated by the harmonic theory of Allen and Feldman, in r²SCAN+rVV10 without spin, by our plane-wave PAW DFT code. That relaxed each cell's atoms again at its volume, to 0.003 eV/Å, and found its force constants by perturbation theory, at 500 eV and Γ. They were interpolated to 4×4×4 wavevectors, with the long-ranged forces of the Born charges. A mode's diffusivity sums its couplings to the others by the heat flux, and we gave that sum's delta function a Gaussian's standard deviation of 1 to 1.1 meV, which is four spacings of the lower half of the modes. The modes have Bose–Einstein statistics, and the structure is frozen at every temperature. Anharmonicity, the long free paths of sound waves, any electrons' heat and a film's interfaces are left out.", "known_error": "It usually reads low, and it failed its check on films. For about 55 bulk oxide glasses at room temperature, it gave a median 0.8 of the measured value, and 0.65 to 1.1 for eight in ten. About a quarter of those were measured as diffusivities, which we multiplied by our own heat capacities. For 19 oxide and nitride films the median was 0.8 too, but that range was 0.5 to 1.6, and it predicted the changes between one laboratory's films no better than assuming none. In–Zn and In–Ga–Zn oxides read 0.45 to 0.75, and no oxide of Hf or Zr could be checked. Other temperatures are nearly unchecked, and the cold values can be much lower still, as Si₃N₄'s was at 100 K.", "numerical_tests": "In tests on three to fourteen oxide cells each, other k-points, a higher cutoff or HSE06 moved the value at 300 K by under 2%. Twice the atoms moved Al₂O₃'s by 2%, and SiO₂'s by −1 ± 8%. VASP's force constants, with our own sum, agreed within 3% in two cells.", "cautions": ["Some of these results are doubtful; see the notes after them."], "at_300_k_w_per_m_k": 0.954, "its_standard_error_over_the_cells": 0.02, "by_cell_at_300_k_w_per_m_k": {"1": 0.885, "2": 0.931, "3": 0.987, "4": 0.956, "5": 0.984, "6": 0.982}, "thermal_diffusivity_at_300_k_mm2_per_s": 0.386, "by_temperature_w_per_m_k": {"100 K": 0.477, "150 K": 0.668, "200 K": 0.801, "250 K": 0.892, "300 K": 0.954, "400 K": 1.03, "500 K": 1.07, "600 K": 1.09}, "notes_on_the_results": {"cautions": ["In cell 2, the Bragg reflections are near or over our limit for a glass, so there may be some crystalline order.", "In cell 5, some interpolated modes away from Γ are imaginary, and are left out."]}}, "minimum_thermal_conductivity": {"method": "Cahill and Pohl's formula, for comparison, with the speeds of sound from Voigt's averages of VASP's r²SCAN+rVV10 elastic constants. For those a learned potential proposed how the ions follow a strain.", "known_error": "For about 75 oxides and nitrides, the value at 300 K was a median 1.0 times the measured one, and 0.7 to 1.6 for eight in ten. Such cells' Young's moduli average about a fifth under the measured ones, so the speeds are probably a tenth low.", "longitudinal_and_transverse_speeds_km_per_s": [5.65, 2.91], "at_300_k_w_per_m_k": 1.0, "at_high_temperature_w_per_m_k": 1.2}, "thermodynamics": {"method": "Our harmonic sums over the same r²SCAN+rVV10 modes of our DFT code, at constant volume.", "known_error": "They weren't checked against measurements. They leave out anharmonicity, expansion, the glass transition and the configurational entropy.", "heat_capacity_j_per_g_k": {"100 K": 0.168, "150 K": 0.259, "200 K": 0.329, "250 K": 0.378, "300 K": 0.413, "400 K": 0.456, "500 K": 0.48, "600 K": 0.494}, "vibrational_entropy_at_300_k_j_per_k_and_mole_of_atoms": 20.2, "zero_point_energy_mev_per_atom": 64.1}, "vibrations": {"method": "Our sums over the same harmonic r²SCAN+rVV10 modes and Allen–Feldman diffusivities of our DFT code, with the cells pooled. A participation ratio is 1 where all atoms share a mode's energy equally.", "known_error": "They weren't checked against measurements. In four cells of various glasses, VASP's wavenumbers agreed within about 5 cm⁻¹ (root mean square). So small a cell describes the lowest band poorly, and overstates a localised mode's participation ratio.", "columns": ["per cent of the modes", "their mean diffusivity in mm²/s", "per cent of the conductivity at 300 K", "their mean participation ratio at Γ", "per cent of the infrared intensity at Γ, by the Born charges of every cell"], "by_wavenumber_per_cm": {"0 to 50": [1.3, 1.118, 4.8, 0.2, 0.1], "50 to 100": [6.4, 0.586, 12.3, 0.26, 1.1], "100 to 150": [9.9, 0.49, 15.7, 0.29, 2.1], "150 to 200": [9.7, 0.45, 13.7, 0.36, 5.0], "200 to 250": [9.3, 0.395, 11.0, 0.4, 9.1], "250 to 300": [8.8, 0.332, 8.4, 0.43, 11.9], "300 to 350": [8.3, 0.305, 6.9, 0.41, 17.4], "350 to 400": [8.3, 0.313, 6.7, 0.37, 17.1], "400 to 450": [7.9, 0.308, 5.8, 0.36, 12.7], "450 to 500": [7.7, 0.286, 4.8, 0.34, 8.6], "500 to 550": [6.5, 0.287, 3.7, 0.32, 6.4], "550 to 600": [4.8, 0.273, 2.4, 0.29, 3.5], "600 to 650": [3.5, 0.276, 1.6, 0.29, 1.9], "650 to 700": [3.5, 0.236, 1.2, 0.23, 1.3], "700 to 750": [2.9, 0.162, 0.6, 0.15, 1.1], "750 to 800": [1.0, 0.09, 0.1, 0.07, 0.5], "800 to 850": [0.1, 0.016, 0.0, 0.03, 0.0]}}, "dielectric_response": {"method": "Perturbation theory in r²SCAN+rVV10 by our DFT code, on a shifted 2×2×2 mesh, with the ions' part from the harmonic modes at Γ. One soft mode can dominate that part in a cell, so these are medians over every cell.", "known_error": "These weren't themselves checked against measurements. In 356 oxide cells both constants were a median 2% above those of a method in VASP, whose static constant erred by about 25% against measured oxides. That one was 1.6 to 1.8 times too high for five of nine films with much La or Zr, and only 0.4 to 0.6 of the four highest measured constants, those of Nb₂O₅, SrTa₂O₆, LaLuO₃ and a bismuth borate.", "electronic_dielectric_constant": 4.37, "static_dielectric_constant": 21.5, "mean_born_charges_e": {"Hf": 4.84, "O": -2.52, "Y": 3.9, "Zr": 4.97}}, "notes_on_the_results": {"remarks": ["2 of the 6 melts showed Bragg peaks at first, and ended amorphous only when cooled again, faster."]}, "run_times": ["r²SCAN+rVV10 relaxation, perturbation theory with a field and Allen–Feldman sums in our DFT code, 6 runs (103 atoms): 652 to 746 s each on 16 vCPUs (AMD EPYC)."]}